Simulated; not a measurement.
{"formula": "CrGeSbO6", "space_group": "P4_2nm", "property": "orbital make-up of the electronic states", "method": {"name": "r²SCAN+U (U = 1 eV on Cr), with Löwdin's projections of the states", "program": "our DFT code", "known_error": "In our tests on eleven compounds of Cr to Ni, VASP's U, which acts on other orbitals than our DFT code's, gave the d states 1 to 9 points more of the valence edge, in one made the lowest empty state another band's, and moved the d states' centre up by up to 0.4 eV and the anion's p down by up to 0.6 in the five where those were compared, while another choice of orbitals often changes a share by 10 to 60% of itself."}, "notes": ["Our DFT code projects the states on free atoms' orbitals, made orthogonal by Löwdin's method, and our own script averages over energy, so counts and shares are approximate.", "A shell's centre is the mean energy of the middle 80% of its filled states, over all its element's atoms, and its marks are the means around their 10% and 90% points. Its count includes its share of the bonds, so a formally empty shell has one too.", "What a shell has below the lowest energy that is counted, as in the 2s bands of N, O and F, is left out, so its count can be short.", "Energies are from the valence-band top, and states are counted down to −12 eV, or −17 for Ge 4s and Sb 5s. A shell may have gaps between its marks, so its centre is a mean and needn't be a level. Weight in a distant band can pull a mark far out, and the centre too.", "The U lowers the filled states of the shell that it acts on and raises the empty ones, so these figures depend on its size.", "The shares of the highest filled and the lowest empty state are means over any states that are degenerate with them. Those within 0.3 eV can differ, since a flatter band nearby can outweigh that state.", "The rest of the states lies in shells that aren't named, such as most elements' outer s, or in no orbital, as between the atoms. Most metals' empty p shells aren't projected on, so their neighbours' counts and shares take in part of that weight.", "These states are calculated without spin–orbit coupling, which would split Sb 5p.", "The remaining notes are on the crystal's structure and ground state.", "In our tests on oxides, the gap in r²SCAN with a U missed measured ones by 0.5 eV on average, and was about as often too wide as too narrow.", "r²SCAN+U can choose the wrong magnetic order, or give one to a crystal that really has none."], "structure": {"cell": {"a": 4.536, "c": 8.993}, "sites": [["Cr", "2a", 0, 0, 0], ["Ge", "2a", 0, 0, 0.3327], ["Sb", "2a", 0, 0, 0.6668], ["O", "4c", 0.19, 0.19, 0.1725], ["O", "4c", 0.1914, 0.1914, 0.494], ["O", "4c", 0.2018, 0.2018, 0.8328]], "relaxed_in": "r²SCAN+U (U = 1 eV on Cr)", "starting_structure": "a calculated one from the Materials Project"}, "values": {"filled_shells": {"Cr 3d": {"electrons_per_atom": 4.0, "centre_eV": -2.15, "lower_mark_eV": -5.5, "upper_mark_eV": -0.1}, "Ge 4s": {"electrons_per_atom": 0.6, "centre_eV": -8.66, "lower_mark_eV": -10.1, "upper_mark_eV": -5.6}, "Ge 4p": {"electrons_per_atom": 0.9, "centre_eV": -5.61, "lower_mark_eV": -7.5, "upper_mark_eV": -3.4}, "Sb 5s": {"electrons_per_atom": 0.7, "centre_eV": -9.06, "lower_mark_eV": -10.2, "upper_mark_eV": -5.6}, "Sb 5p": {"electrons_per_atom": 1.1, "centre_eV": -5.68, "lower_mark_eV": -7.5, "upper_mark_eV": -3.3}, "O 2p": {"electrons_per_atom": 5.0, "centre_eV": -3.58, "lower_mark_eV": -7.1, "upper_mark_eV": -1.4}}, "shares_within_0.3_eV_of_the_valence_band_top_percent": {"Cr 3d": 54, "O 2p": 43, "the rest": 3}, "shares_within_0.3_eV_of_the_conduction_band_bottom_percent": {"Sb 5s": 26, "O 2p": 23, "Ge 4s": 16, "Cr 3d": 1, "the rest": 34}, "shares_of_the_highest_filled_state_percent": {"Cr 3d": 51, "O 2p": 46, "the rest": 2}, "shares_of_the_lowest_empty_state_percent": {"Sb 5s": 26, "O 2p": 20, "Ge 4s": 16, "the rest": 38}}, "ground_state": {"method": "r²SCAN+U", "program": "our DFT code", "energy_above_hull_meV_per_atom": 0, "magnetic_order": "antiferromagnetic"}, "run_times": {"this_property": ["Our DFT code, r²SCAN+U single point with density of states (36 atoms, 54 k-points, 504-point k-mesh for the density of states, spin-polarised): 4.9 min on 16 vCPUs (AMD EPYC)."]}}